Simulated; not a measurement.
{"property": "XPS core-level shifts at a defect", "host": "rutile SnO₂", "formula": "SnO2", "space_group": "P4_2/mnm", "defect": "Si on a site of Sn", "symbol": "Si_Sn(0)", "charge": 0, "series": ["Core-level shifts of the host's atoms around a guest on a site of Sn in rutile SnO₂"], "method": "Every value is calculated by DFT, and not measured, in the plane-wave PAW program VASP 6.6.1. The cell has 120 sites, on a lattice from r²SCAN in our DFT code, with one mean-value k-point, a cutoff of 410 eV and the PAW files O, Si_GW and Sn_d. The start is the lowest state of this charge in an earlier search of many sites, shapes and spins, in r²SCAN and HSE06. Its relaxation is in the meta-GGA r²SCAN, as a closed shell. That state's bonds, charges and core levels are used to choose at most three atoms, within 5.5 Å of the defect. On that structure, r²SCAN, the screened hybrid HSE06 and the GGA PBEsol give each one's binding energy as the difference of two total energies (ΔSCF), without and with a whole core hole. Its electron leaves the cell, the valence electrons relax, and the atoms and the other core electrons are held. The hole has no spin, and there is no spin–orbit coupling. Such an energy holds a constant of the PAW file, so only its shift is given, from a reference in the same supercell. Our own code aligns each cell with the perfect one by its far atoms' core levels, and takes out the potential of a charged defect's images, as Kumagai and Oba's point charges (Phys. Rev. B 89, 195205) in the crystal's calculated static permittivity. Bader charges are from critic2, with the smooth valence density summed in the whole density's basins, so they can differ from all-electron ones. The warm-ups start from neutral atoms' density, which in a charged cell draws a harmless warning from VASP's mixer (BRMIX).", "definitions": "A positive shift is to a higher binding energy. It's that between two peaks of one sample, with one Fermi level, in the limit of few defects. A defect that moves the Fermi level also moves all the peaks together, which isn't counted. A charged defect's own potential is counted, with no screening by free carriers or by a nearby defect of the other sign. The initial-state part is from the Kohn–Sham core level in the ground state, and the screening part is the rest, which is negative where the electrons screen the hole better than at the reference. The final state is the one that an SCF with a closed shell reached, and there are no satellites, widths or intensities. Few atoms lie beside a dilute defect, so a shift doesn't show that its peak could be seen. A small v is a vacancy.", "lab_check": "This method missed its lab check, whose mark was a mean miss of 25%. On 36 shifts of a host's atom with one or two known bonds changed, r²SCAN's mean miss was 0.63 eV, or 56% of the measured shifts' mean size (59% in HSE06 and 52% in PBEsol). Of the 34 that were measured at 0.3 eV or more, it gave 33 the right sign and 1 almost no shift, but it gave the smaller shift of Si–H in silicon the wrong sign. All are lines of O, C, Si, Ge or As, so no metal's line was checked, and none was measured at a lone defect in a bulk crystal. They are of the same bond at a surface, at an interface or in a film, where its strain, screening and charge differ. Our shift was too large in 13 of the 14 where our defect was charged (mostly O–H), and too small in 15 of the 22 where it was neutral. On 6 shifts between two forms of a guest, mostly in heavily doped or implanted samples, r²SCAN's mean miss was 2.55 eV (89%), with every sign right. Most of that miss is from two shifts in SiO₂ between forms of opposite charge, which it made about 2.5 times too large.", "known_error": "In our tests in r²SCAN, a cell about twice as large moved 35 shifts at 16 charged defects by a mean 0.02 eV (1.5% of their mean size) and at most 0.08, and 12 shifts at 6 neutral ones by a mean 0.04 eV (6%) and at most 0.15, at a deep defect in silicon. A cutoff of 600 eV with harder PAW files for the light elements moved 20 shifts by a mean 0.01 eV (0.7%). Like atoms' core levels in the perfect cells differ by up to 0.04 eV, and mostly by under 0.01, so a shift of under 0.1 eV means little. Searching 61 defects again, with three times the random moves, found a lower state at 7 of their 183 stable charges (4%).", "notes": ["Si's own line isn't given, as this defect is the reference for Si's other forms in this crystal."], "lines": [{"line": "O 1s", "atom": "O7", "which": "the O whose bonds the defect changes most, or one of several such, which is on or near a site of its own, 1.9 Å from the nearest part of the defect", "neighbours_in_r²SCAN": "1 Si at 1.88 Å and 2 Sn at 2.11 Å", "Bader_charge_in_r²SCAN_e": -1.38, "against": "the line of O in the perfect crystal", "shift_eV": {"r²SCAN": -0.12, "HSE06": -0.13, "PBEsol": -0.1}, "agreement_between_methods": "The three methods don't settle the sign, as at least one is within 0.1 eV of zero. They span 0.03 eV, or 26% of their mean size.", "parts_in_r²SCAN_eV": {"initial_state": -0.13, "screening": 0.01}, "alignment_and_images_included_in_r²SCAN_eV": -0.11, "reference_sites_in_r²SCAN": [{"neighbours": "3 Sn at 2.06 to 2.07 Å", "Bader_charge_e": -1.29}]}, {"line": "Sn 3d", "atom": "Sn9", "which": "of the Sn at and around the defect, the one with the largest initial-state shift, which is on or near a site of its own, 3.1 Å from the nearest part of the defect", "neighbours_in_r²SCAN": "6 O at 2.04 to 2.11 Å", "Bader_charge_in_r²SCAN_e": 2.56, "against": "the line of Sn in the perfect crystal", "shift_eV": {"r²SCAN": 0.14, "HSE06": 0.14, "PBEsol": 0.12}, "agreement_between_methods": "The three methods agree on the sign. They span 0.02 eV, or 15% of their mean size.", "parts_in_r²SCAN_eV": {"initial_state": 0.16, "screening": -0.02}, "alignment_and_images_included_in_r²SCAN_eV": -0.11, "reference_sites_in_r²SCAN": [{"neighbours": "6 O at 2.06 to 2.07 Å", "Bader_charge_e": 2.58}]}], "structure_in_r²SCAN": {"shape": "One Si lies on a 6-fold site of Sn, with 6 O at 1.84 to 1.88 Å.", "largest_force_eV_per_Å": 0.02, "triplet_above_the_closed_shell_at_this_structure_and_k_point_eV": 2.51, "nearest_and_most_shifted_atoms": {"columns": "atom, x, y and z (Å from the defect's middle), Bader charge (e), and initial-state shift (eV; O 1s and Sn 3d) from its own site in the perfect crystal, or for one of the defect's own atoms from its reference", "rows": ["Si1 0.000 0.000 0.000 +3.20 –", "O2 0.854 -0.859 -1.388 -1.39 -0.06", "O3 0.854 -0.859 1.388 -1.39 -0.06", "O4 -0.855 0.859 1.388 -1.39 -0.05", "O5 -0.855 0.860 -1.388 -1.39 -0.05", "O6 1.332 1.327 0.000 -1.38 -0.13", "O7 -1.333 -1.328 0.000 -1.38 -0.13", "Sn8 -0.001 0.000 -3.115 +2.56 +0.16", "Sn9 -0.001 0.000 3.115 +2.56 +0.16", "Sn10 2.329 2.316 -1.576 +2.56 +0.04", "Sn11 2.329 2.316 1.576 +2.56 +0.04", "Sn12 -2.330 -2.316 -1.575 +2.56 +0.04", "Sn13 -2.330 -2.317 1.576 +2.56 +0.04", "O14 3.334 -1.480 0.000 -1.28 -0.07", "O15 -3.335 1.479 0.000 -1.28 -0.06", "O16 1.469 -3.343 0.000 -1.28 -0.03", "O17 1.440 1.435 -3.194 -1.28 +0.13", "O18 1.441 1.434 3.195 -1.28 +0.13", "O19 -1.442 -1.435 -3.194 -1.28 +0.13", "O20 -1.442 -1.435 3.194 -1.28 +0.13"]}, "primitive_cell_Å": ["0.0000 0.0000 3.2007", "4.7596 0.0000 0.0000", "0.0000 4.7596 0.0000"], "supercell_matrix": [[-2, 2, -1], [2, -1, -2], [-2, -2, 1]], "nearest_image_Å": 12.4}, "run_times": ["r²SCAN relaxation in VASP, with core levels and a triplet's single point (120 atoms): 480 s on 16 vCPUs (Intel Xeon).", "r²SCAN relaxation of the perfect cell in VASP, with core levels (120 atoms): 275 s on 16 vCPUs (AMD EPYC).", "r²SCAN single point in VASP, and its Bader charges in critic2, 2 runs (120 atoms): 169 to 198 s each on 16 vCPUs (AMD EPYC).", "r²SCAN single points without a core hole and with each, in VASP, from a semilocal warm-up, 3 runs (120 atoms): 376 to 563 s each on 16 vCPUs (AMD EPYC).", "HSE06 single point without a core hole, in VASP, from a semilocal warm-up, 2 runs (120 atoms): 693 to 874 s each on 16 vCPUs (AMD EPYC).", "HSE06 single point with a core hole, in VASP, from a semilocal warm-up, 4 runs (120 atoms): 734 to 1,626 s each on 16 vCPUs (AMD EPYC).", "PBEsol single points without a core hole and with each, in VASP, from a semilocal warm-up, 3 runs (120 atoms): 220 to 299 s each on 16 vCPUs (AMD EPYC).", "PBEsol single point without a core hole, in VASP, from a semilocal warm-up (120 atoms): 95 s on 16 vCPUs (Intel Xeon)."]}